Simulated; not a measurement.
{"formula": "Hf3ZrO", "space_group": "Cm", "property": "orbital make-up of the electronic states", "method": {"name": "r²SCAN, with Löwdin's projections of the states", "program": "our DFT code", "known_error": "In our tests on 61 crystals, our DFT code and VASP agreed within 0.05 eV on a centre and 1 point on a share nine times in ten, but another choice of orbitals often changes a share by 10 to 60% of itself, and typically moves a centre by 0.1 eV, or by 0.3 for an early metal's d and 0.7 for a metal's p."}, "notes": ["Our DFT code projects the states on free atoms' orbitals, made orthogonal by Löwdin's method, and our own script averages over energy, so counts and shares are approximate.", "A shell's centre is the mean energy of the middle 80% of its filled states, over all its element's atoms, and its marks are the means around their 10% and 90% points. Its count includes its share of the bonds, so a formally empty shell has one too.", "What a shell has below the lowest energy that is counted, as in the 2s bands of N, O and F, is left out, so its count can be short.", "Energies are from the Fermi level, and states are counted down to −12 eV. A shell may have gaps between its marks, so its centre is a mean and needn't be a level. Weight in a distant band can pull a mark far out, and the centre too.", "Densities of states are of both spins, and are converged to about 5%, except beside narrow peaks and in dips. Those at the Fermi level are averaged over about 0.1 eV, so beside a steep edge they take in its tail.", "The rest of the states lies in shells that aren't named, such as most elements' outer s, or in no orbital, as between the atoms. Most metals' empty p shells aren't projected on, so their neighbours' counts and shares take in part of that weight.", "These states are calculated without spin–orbit coupling, which would split Hf 5d."], "structure": {"cell": {"a": 10.255, "b": 6.443, "c": 5.625, "beta": 89.98}, "sites": [["Hf", "2a", 0, 0, 0], ["Hf", "2a", 0.2465, 0, 0.6654], ["Hf", "4b", 0.248, 0.2492, 0.1669], ["Hf", "4b", 0.4971, 0.25, 0.4879], ["Zr", "2a", 0.4955, 0, 0.9979], ["Zr", "2a", 0.7486, 0, 0.675], ["O", "2a", 0.1178, 0, 0.3368], ["O", "2a", 0.3762, 0, 0.339]], "relaxed_in": "r²SCAN", "starting_structure": "a calculated one from the Alexandria database"}, "values": {"filled_shells": {"Hf 5d": {"electrons_per_atom": 2.8, "centre_eV": -1.91, "lower_mark_eV": -5.9, "upper_mark_eV": -0.5}, "Zr 4d": {"electrons_per_atom": 3.0, "centre_eV": -1.66, "lower_mark_eV": -3.3, "upper_mark_eV": -0.5}, "O 2p": {"electrons_per_atom": 4.8, "centre_eV": -7.6, "lower_mark_eV": -8.4, "upper_mark_eV": -5.3}}, "states_at_the_fermi_level_per_eV_per_atom": 0.53, "mean_states_per_eV_per_atom_in_ranges_from_the_fermi_level": {"−1.5 to 0 eV": 0.76, "−0.3 to 0 eV": 0.53, "0 to 0.3 eV": 0.53, "0 to 1.5 eV": 0.9}, "shares_at_the_fermi_level_percent": {"Hf 5d": 65, "Zr 4d": 24, "O 2p": 1, "the rest": 9}, "states_at_the_fermi_level_per_eV_per_atom_of_its_element": {"Hf 5d": 0.58, "Zr 4d": 0.65, "O 2p": 0.03}}, "ground_state": {"method": "r²SCAN", "program": "our DFT code", "energy_above_hull_meV_per_atom": 59, "magnetic_order": "none"}, "notes_on_the_results": {"notes": ["Within 1.5 eV of the Fermi level the density of states, per eV and atom and averaged over about 0.1 eV, is highest (1.18) at +1.30 eV. Within 1.5 eV of the Fermi level it is lowest (0.34) at −0.40 eV."]}, "run_times": {"this_property": ["Our DFT code, r²SCAN single point with density of states (10 atoms, 7×7×7 k-mesh, 12×12×12 k-mesh for the density of states): 2.0 min on 16 vCPUs (AMD EPYC)."]}}